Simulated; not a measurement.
{"material": "amorphous SiO₂/largely crystalline HfO₂ with an oxide layer of 50% Ce and 50% Yb, at 3.6×10¹⁴ cations/cm²", "family": "thinner and thicker dipole layers between amorphous silica and largely crystalline hafnia", "design": {"dopant": "Ce", "codopant": "Yb", "share": 50, "cations": 4}, "added_cations_1e14_per_cm2": {"Ce": 1.81, "Yb": 1.81}, "method": "Learned potentials made this structure. NEP89 quenched the two films, and PET-MAD relaxed them, and then, with every mass set to 25 u, melted the middle of the stack at 5000 K, held it at 3200 K for 4.5 ps, cooled it to 1400 K in 9 ps and then to 100 K, and relaxed it. r²SCAN in VASP at 420 eV (PAW, Γ point, dipole correction) then relaxed it for up to 12 steps, towards 0.12 eV/Å. Atoms tagged 0 stayed where the potentials put them, and those tagged 2 moved as one body. A threshold shift is the vacuum step of a blank, which is the same stack with a layer of HfO₂, less this stack's. The learned potential is poor for open 4f shells, so it melted Lu in place of Yb, and only the DFT relaxation tells the two apart. There Yb is trivalent, with its 4f electrons held in the core, so their levels are left out of the gap. Our DFT code has no PAW file of Eu, Gd or Yb with 4f in the core, so VASP calculated these cells. The undoped ones are our DFT code's. The blank's layer has as many cations as this one. What HSE06 adds to the blank is taken from a blank with eight. No cell was tested for whether bonds still join the silica to the hafnia.", "check_against_measurements": "At this dose the method failed its check. With La, Al and Y, mean shifts from the blank were 0.165 V off, where predicting no shift gives 0.166, though the three came out in the measured order. From the stack with no layer, which wasn't the check's zero, they were 0.05 V off. The measured values were interpolated or scaled from other doses, and the other elements and quantities are unchecked at this one. No measured shift was compared for Ce. No measured shift was compared for Yb.", "limits": "There is no silicon channel, gate metal or fixed charge, and the layer was put at the interface by hand. The potentials have no explicit long-range electrostatics. PET-MAD's energies favour large dipoles more than r²SCAN's do, so it probably exaggerates differences between layers. The slab's free faces can set its gap. The melt's height is fixed by an assumed volume for each oxide, which the added thickness mostly repeats.", "note": "This is one small glass. Its step scatters from glass to glass by 0.6 to 1.2 V, depending on the layer, so only the mean of many is a prediction. A state's shares are of its weight inside VASP's PAW spheres, and another division would give other shares.", "zero_of_the_shifts": "The blank only adds HfO₂ to HfO₂, which should shift nothing, yet its vacuum step lies 0.21 ± 0.05 V from that of the stack with no layer, for an unknown cause. So the zero of these shifts is unsure by about that much, and those from the blank were mostly more negative than the measured ones.", "threshold_shift_of_all_cells_V": {"mean": -0.228, "standard_error": 0.074, "cells": 122, "mean_from_the_stack_with_no_layer": -0.015}, "r2SCAN": {"vacuum_step_hafnia_less_silica_eV": -0.717, "slab_gap_eV": 1.774, "highest_filled_state_shares": {"O": 0.89, "Si": 0.0, "Hf": 0.05, "Yb": 0.04, "Ce": 0.02}, "lowest_empty_state_shares": {"O": 0.01, "Si": 0.0, "Hf": 0.0, "Yb": 0.0, "Ce": 0.98}, "threshold_shift_V": -0.596, "largest_force_left_eV_per_angstrom": 0.348, "dopants": {"Ce": {"effective_coordination_number": 4.28, "oxygen_bond_angstrom": 2.188, "share_of_its_oxygens_on_Si": 0.0, "share_of_its_oxygens_on_Hf": 0.75}, "Yb": {"effective_coordination_number": 4.52, "oxygen_bond_angstrom": 2.162, "share_of_its_oxygens_on_Si": 0.14, "share_of_its_oxygens_on_Hf": 0.71}}, "Si_O_Si_bridges": 46, "oxygens_on_one_Si": 4, "O_O_bonds": 0}, "structure_from_the_learned_potentials": {"cell_angstrom": [10.5, 10.5, 28.0], "elements": "O Si O Si O O O Si Si Si Si O O O O O O O Si O O O O O O O O Si Si O O O Si Si Si Si O O O O O Si O Si Si O O Si O O O Si Si Si O O Si O O O O O O O O O O Si Si O O Si O O O O Hf O Hf O Hf O O O O O O O Hf O O O O Hf O Hf Hf Hf Hf Hf O O O O O O O O Hf Hf O O O O O O O O Hf Hf O O Hf O Hf O O Hf O Hf O Hf O O Hf O Hf O Hf Hf O Hf O O O O Yb O O O O O Ce Ce Yb", "tags": "11100011011101111000110011011101001011001111000111100000000100000100000112211211111112122112122122112222121111211122211212222222211211212212112211111111111", "positions_angstrom": [[0.748, 5.604, 11.943], [3.029, 2.2, 12.15], [6.798, 1.526, 12.416], [8.991, 2.382, 6.41], [5.299, 9.043, 7.309], [9.316, 6.219, 5.324], [2.277, 0.849, 12.682], [8.296, 1.085, 11.792], [4.609, 7.704, 7.892], [2.159, 5.057, 11.421], [5.85, 2.821, 12.605], [1.69, 0.033, 10.282], [9.418, 9.768, 7.672], [9.316, 1.731, 12.826], [7.043, 5.345, 9.737], [3.131, 8.921, 11.645], [4.508, 5.044, 9.432], [3.86, 3.095, 8.198], [1.38, 1.75, 6.769], [6.755, 5.609, 5.317], [3.195, 6.28, 11.429], [4.481, 7.771, 9.555], [10.026, 8.776, 5.323], [5.055, 3.831, 6.058], [5.562, 3.782, 11.375], [6.171, 2.856, 9.19], [8.08, 2.36, 7.764], [4.098, 7.651, 11.187], [9.692, 5.885, 11.632], [7.82, 0.885, 16.89], [10.437, 7.407, 7.522], [2.52, 3.733, 12.362], [5.292, 5.45, 5.99], [2.692, 6.386, 6.341], [2.694, 0.961, 9.446], [8.342, 5.941, 8.95], [2.582, 3.515, 15.633], [9.529, 5.625, 10.017], [0.071, 2.704, 6.682], [8.96, 0.892, 5.706], [2.03, 4.444, 9.903], [1.944, 9.98, 11.776], [9.284, 7.418, 11.998], [9.734, 8.888, 11.524], [9.948, 10.167, 6.174], [8.339, 5.241, 7.509], [8.464, 3.611, 5.491], [7.289, 1.722, 8.97], [8.26, 1.57, 10.251], [0.58, 9.329, 12.312], [4.395, 2.185, 13.118], [4.161, 2.634, 6.675], [5.199, 0.071, 7.824], [8.218, 5.172, 5.89], [0.951, 0.298, 6.171], [2.693, 2.35, 6.004], [10.4, 7.28, 5.891], [2.547, 5.174, 7.434], [3.906, 0.121, 8.803], [10.184, 8.762, 9.961], [8.208, 7.57, 8.791], [5.4, 6.366, 7.357], [3.919, 6.022, 5.307], [6.625, 0.3, 8.532], [1.715, 1.569, 8.333], [3.326, 1.98, 10.575], [4.995, 1.237, 6.698], [9.597, 8.398, 8.522], [3.162, 4.442, 8.762], [3.12, 7.67, 7.235], [1.366, 6.71, 5.489], [5.857, 4.282, 9.877], [0.124, 4.201, 16.927], [1.849, 9.71, 22.689], [1.85, 6.212, 22.693], [6.935, 6.235, 15.159], [4.007, 4.514, 18.651], [1.847, 2.709, 22.689], [3.828, 0.804, 18.542], [5.501, 6.194, 19.038], [9.601, 8.118, 18.518], [0.265, 2.667, 19.03], [10.233, 10.014, 14.828], [5.508, 2.538, 15.6], [8.213, 9.763, 18.715], [4.254, 4.462, 20.68], [5.077, 4.658, 16.923], [9.503, 4.467, 20.678], [3.0, 7.96, 22.265], [5.482, 2.844, 18.953], [4.088, 6.048, 14.675], [9.507, 7.96, 20.68], [3.33, 9.314, 14.966], [2.996, 0.96, 22.262], [6.775, 0.962, 20.876], [7.892, 4.719, 14.353], [0.414, 9.71, 21.16], [5.664, 6.211, 21.164], [3.983, 7.851, 18.617], [6.524, 6.277, 17.159], [9.5, 0.966, 20.677], [1.529, 4.462, 20.875], [9.54, 9.714, 22.628], [9.538, 2.714, 22.629], [10.184, 6.213, 19.021], [9.542, 6.212, 22.635], [0.203, 9.804, 19.051], [5.186, 7.899, 16.971], [6.653, 9.596, 17.364], [9.488, 4.33, 18.508], [6.779, 4.463, 20.874], [7.848, 7.722, 17.457], [2.931, 6.166, 18.467], [2.886, 9.503, 18.302], [4.25, 0.961, 20.679], [7.101, 6.211, 22.692], [4.291, 9.712, 22.637], [6.2, 9.72, 15.293], [6.7, 2.71, 17.29], [8.246, 0.962, 22.261], [8.268, 3.108, 15.405], [4.291, 6.209, 22.633], [8.25, 7.961, 22.263], [1.534, 7.961, 20.873], [2.996, 4.459, 22.263], [7.098, 2.714, 22.69], [6.781, 7.96, 20.875], [5.66, 2.713, 21.163], [7.1, 9.71, 22.69], [9.368, 0.934, 18.54], [6.191, 3.977, 13.69], [5.662, 9.71, 21.164], [7.696, 4.692, 17.519], [5.386, 9.574, 19.061], [0.411, 2.712, 21.16], [2.908, 2.794, 18.524], [8.248, 4.462, 22.263], [1.525, 0.961, 20.873], [1.425, 2.733, 17.088], [0.413, 6.212, 21.164], [0.33, 8.127, 16.943], [4.299, 4.2, 15.084], [4.256, 7.967, 20.682], [4.288, 2.711, 22.632], [8.244, 2.604, 18.7], [8.531, 9.961, 11.771], [4.547, 0.637, 15.272], [5.338, 0.761, 17.3], [8.821, 4.982, 12.645], [2.782, 0.995, 16.671], [5.246, 7.71, 12.29], [0.056, 1.201, 16.803], [8.995, 1.026, 14.936], [1.485, 9.63, 16.233], [4.975, 7.911, 14.413]]}, "structure_after_r2SCAN": {"cell_angstrom": [10.5, 10.5, 28.0], "elements": "O Si O Si O O O Si Si Si Si O O O O O O O Si O O O O O O O O Si Si O O O Si Si Si Si O O O O O Si O Si Si O O Si O O O Si Si Si O O Si O O O O O O O O O O Si Si O O Si O O O O Hf O Hf O Hf O O O O O O O Hf O O O O Hf O Hf Hf Hf Hf Hf O O O O O O O O Hf Hf O O O O O O O O Hf Hf O O Hf O Hf O O Hf O Hf O Hf O O Hf O Hf O Hf Hf O Hf O O O O Yb O O O O O Ce Ce Yb", "tags": "11100011011101111000110011011101001011001111000111100000000100000100000112211211111112122112122122112222121111211122211212222222211211212212112211111111111", "positions_angstrom": [[0.807, 5.698, 11.897], [2.956, 2.149, 12.171], [6.503, 1.19, 11.924], [8.991, 2.382, 6.41], [5.299, 9.043, 7.309], [9.316, 6.219, 5.324], [2.194, 0.78, 12.664], [8.133, 0.926, 11.745], [4.609, 7.704, 7.892], [2.163, 5.009, 11.427], [5.801, 2.572, 12.388], [1.699, -0.043, 10.248], [9.418, 9.768, 7.672], [8.876, 1.694, 12.949], [7.05, 5.357, 9.753], [3.108, 8.823, 11.653], [4.526, 5.027, 9.415], [3.86, 3.095, 8.198], [1.38, 1.75, 6.769], [6.755, 5.609, 5.317], [3.258, 6.178, 11.438], [4.471, 7.747, 9.555], [10.026, 8.776, 5.323], [5.055, 3.831, 6.058], [5.556, 3.805, 11.415], [6.231, 2.843, 9.271], [8.08, 2.36, 7.764], [4.112, 7.574, 11.193], [9.728, 5.776, 11.591], [8.522, -0.042, 16.74], [10.437, 7.407, 7.522], [2.358, 3.644, 12.352], [5.292, 5.45, 5.99], [2.692, 6.386, 6.341], [2.684, 0.937, 9.446], [8.342, 5.941, 8.95], [3.237, 2.743, 15.775], [9.564, 5.608, 9.962], [0.071, 2.704, 6.682], [8.96, 0.892, 5.706], [2.038, 4.415, 9.9], [1.927, 9.896, 11.744], [9.237, 7.291, 11.992], [9.706, 8.757, 11.516], [9.948, 10.167, 6.174], [8.339, 5.241, 7.509], [8.464, 3.611, 5.491], [7.33, 1.696, 8.987], [8.368, 1.455, 10.215], [0.529, 9.302, 12.282], [4.355, 2.164, 13.065], [4.161, 2.634, 6.675], [5.199, 0.071, 7.824], [8.218, 5.172, 5.89], [0.951, 0.298, 6.171], [2.693, 2.35, 6.004], [10.4, 7.28, 5.891], [2.547, 5.174, 7.434], [3.906, 0.121, 8.803], [10.187, 8.706, 9.966], [8.208, 7.57, 8.791], [5.4, 6.366, 7.357], [3.919, 6.022, 5.307], [6.625, 0.3, 8.532], [1.715, 1.569, 8.333], [3.298, 1.937, 10.597], [4.995, 1.237, 6.698], [9.597, 8.398, 8.522], [3.162, 4.442, 8.762], [3.12, 7.67, 7.235], [1.366, 6.71, 5.489], [5.87, 4.289, 9.907], [0.764, 3.285, 16.977], [2.578, 8.804, 22.689], [2.579, 5.306, 22.694], [7.737, 5.065, 15.208], [4.748, 3.655, 18.678], [2.576, 1.804, 22.69], [4.589, 0.002, 18.588], [6.213, 5.318, 19.052], [10.258, 7.198, 18.514], [0.95, 1.768, 19.068], [10.873, 9.272, 14.909], [6.123, 1.698, 15.533], [8.918, 8.896, 18.655], [4.983, 3.556, 20.68], [5.804, 3.768, 16.95], [10.233, 3.562, 20.679], [3.729, 7.055, 22.265], [6.168, 1.916, 18.956], [4.765, 5.274, 14.708], [10.236, 7.054, 20.68], [3.859, 8.568, 15.055], [3.726, 0.055, 22.262], [7.504, 0.057, 20.876], [8.415, 3.634, 14.085], [1.143, 8.804, 21.16], [6.394, 5.306, 21.164], [4.743, 6.965, 18.633], [7.251, 5.358, 17.11], [10.23, 0.061, 20.677], [2.258, 3.556, 20.875], [10.269, 8.808, 22.628], [10.267, 1.809, 22.63], [10.871, 5.315, 19.024], [10.271, 5.306, 22.636], [0.918, 8.884, 19.016], [5.904, 6.99, 16.961], [7.343, 8.682, 17.329], [10.137, 3.441, 18.543], [7.508, 3.558, 20.874], [8.533, 6.84, 17.432], [3.673, 5.299, 18.475], [3.672, 8.652, 18.332], [4.979, 0.056, 20.68], [7.83, 5.306, 22.693], [5.02, 8.807, 22.638], [6.725, 8.84, 15.292], [7.4, 1.844, 17.241], [8.975, 0.057, 22.262], [8.841, 2.313, 15.556], [5.02, 5.304, 22.633], [8.979, 7.055, 22.264], [2.263, 7.056, 20.874], [3.726, 3.554, 22.264], [7.827, 1.808, 22.691], [7.51, 7.055, 20.876], [6.39, 1.807, 21.164], [7.829, 8.805, 22.69], [10.083, 0.028, 18.557], [6.539, 3.28, 13.608], [6.391, 8.805, 21.165], [8.329, 3.822, 17.74], [6.16, 8.661, 19.057], [1.14, 1.806, 21.161], [3.611, 1.961, 18.619], [8.977, 3.557, 22.263], [2.254, 0.055, 20.873], [2.12, 1.891, 17.211], [1.142, 5.307, 21.164], [0.929, 7.241, 16.916], [4.925, 3.422, 15.15], [4.985, 7.062, 20.683], [5.017, 1.806, 22.632], [8.923, 1.642, 18.623], [8.522, 9.841, 11.806], [5.18, -0.181, 15.392], [6.088, -0.09, 17.325], [9.019, 4.639, 12.47], [3.479, 0.189, 16.796], [5.291, 7.566, 12.269], [0.772, 0.361, 16.853], [9.735, 0.341, 14.965], [2.109, 8.818, 16.438], [5.404, 7.235, 14.392]]}, "run_times": ["melt and quench of 2 cells with the learned potential PET-MAD, 64 runs (155 atoms): 1,972 to 4,486 s each on 4 vCPUs (AMD EPYC, Intel Xeon).", "r²SCAN relaxation in VASP, 128 runs (155 atoms): 1,279 to 12,850 s each on 16 vCPUs (AMD EPYC, Intel Xeon).", "HSE06 single point in VASP, 4 runs (155 atoms): 1,274 to 2,523 s each on 16 vCPUs (AMD EPYC, Intel Xeon)."]}